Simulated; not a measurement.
{"title": "Selective deposition: Ru(tmm)(CO)₃ [tricarbonyl(trimethylenemethane)ruthenium] on a layer of the inhibitor SiMe₂(NMe₂)₂ [bis(dimethylamino)dimethylsilane] on amorphous TiO₂ with 4.1 OH per nm²", "layer": {"each_molecule_binds_by": "SiMe₂(NMe₂)₂ + H* → SiC₄H₁₂N* + C₂H₇N", "molecules_in_the_full_cell": 3, "molecules_per_nm2": 2.0, "note": "The layer is taken as given here, whether or not it would form and last at a process's temperature."}, "notation": "A star marks what is bound to the surface, and an inhibitor's group is written as its formula in square brackets.", "series": [{"series": "Selective deposition: Ru(tmm)(CO)₃ [tricarbonyl(trimethylenemethane)ruthenium] on a layer of SiMe₂(NMe₂)₂ [bis(dimethylamino)dimethylsilane] on each surface", "what_changes": "the surface"}, {"series": "Selective deposition: each precursor on a layer of SiMe₂(NMe₂)₂ [bis(dimethylamino)dimethylsilane] on amorphous TiO₂ with 4.1 OH per nm²", "what_changes": "the precursor"}, {"series": "Selective deposition: Ru(tmm)(CO)₃ [tricarbonyl(trimethylenemethane)ruthenium] on a layer of each inhibitor on amorphous TiO₂ with 4.1 OH per nm²", "what_changes": "the inhibitor"}], "method": {"slab": "The slab is a free film of fixed area, which a learned potential quenched from the melt and r²SCAN+rVV10 relaxed. Its lower part is held, and its back is bare. r²SCAN+rVV10 chose the places of three split water molecules on top, and found none of the potential's annealed forms lower. Learned potentials proposed the layer's packing. For this record DFT relaxed all but the 47 held atoms of the slab's 168 (Ti₃₆Si₃C₁₂H₃₉N₃O₇₅), in a periodic cell of 13.00 by 13.00 Å at 120° (1.46 nm²) that is 30 Å high. Those atoms and that height are the full layer's.", "dft": "Plane-wave PAW DFT, with a cutoff of 540 eV (around which the plane waves fade out), the Γ point alone, Gaussian smearing of 0.01 eV and a dipole correction. Each gas is one molecule in a box, at the same cutoff. Structures were converged on r²SCAN+rVV10's own forces, to 0.05 eV/Å, or at worst 0.1, unless a doubt says otherwise, by our optimiser, in which a learned potential only chooses the next point. Each energy is then a single point with a search for lower electronic states, magnetic ones included. The values in HSE06-D3(BJ), optB88-vdW, rev-vdW-DF2 and ωB97M-V are such single points on r²SCAN+rVV10's structures, and not those methods' own minima or saddles.", "search": "The structures were proposed by the potential PET-MAD (PET-MAD-S 1.6, learned from r²SCAN without spin), with D3(BJ) added. For binding, the whole precursor was dropped on the layer from up to 32 starts, and the lowest were briefly annealed with the layer. A reaction's own start counts as bound too, unless the potential's way in to it has a hump that would hinder it. A lower start behind such a hump is noted, or listed as a reaction if it binds by over 1.8 eV. Each search's energies count from the lowest, in DFT, of a few forms of the layer alone, among them any lower one that it had itself made. These reactions were searched, unless a note says otherwise: the sort that is fastest on the clean face and up to two others, at the roomiest places that the layer leaves, and the likeliest of a few sorts of attack on the inhibitor. For each, the precursor was lowered into the layer from up to 32 starts, held with its bonds half made, and annealed. The lowest structures were climbed to saddles, or scanned along those bonds. Where the top was low, the precursor was also drawn back out by stages, to look for a higher point on its way in. DFT then converged the best path's top and its products, but didn't follow the path between them. A saddle has a negative curvature in DFT along the reacting bonds, and may have soft unstable motions besides. Where none was reached, the top is a structure that springs held, without the springs' energy, which can lie above or below the true saddle. Where the way in has a top too, the values are for the one whose free energy at 500 K is estimated to be higher, and each rate takes whichever is higher by its own method and temperature. A second learned potential also annealed some of the best structures, and its structure is used where DFT found that clearly lower. A lower pose or path, or another reaction altogether, may exist.", "states": "All of these are r²SCAN+rVV10's, unless a key names another method. An atom's number is its place in the cell, and a bonded neighbour is any atom within about 1.3 times the sum of the covalent radii, which at a saddle can be a mere contact. Energies count from the surface before the step, with any arriving gas far away. A slab's gap and edges are those of the whole thin slab at its k-points, surface states and underside included, so they aren't the material's own. The dipole is the whole cell's, and is positive where its positive end is on top. The room above a site is the mean distance to the inhibitors' nearest heavy atom from points 1.5, 3 and 4.5 Å above it, each counted up to 6 Å. Positions are those of the precursor and the atoms that hold it, with the vacuum along +z.", "rates": "Rates are by transition-state theory, from each named method's energies on r²SCAN+rVV10's structures, with a value for each temperature. The spread is the range of the methods' logarithms. rev-vdW-DF2 and optB88-vdW are close kin, so their agreement shows little. Gases are ideal, with their translation, rigid rotation, symmetry number and spin. Calculated vibrations are r²SCAN+rVV10's harmonic ones, of the whole molecule and of the surface's light atoms that it engages. A small imaginary one counts as real, and any under 50 cm⁻¹ is raised to that. Estimated vibrations come from a rule of ours, which turns a gas's rigid motions into soft vibrations and is fitted to calculated ones, so their prefactors are only typical ones. On 919 calculated states, most of them outside that fit, it misses the free energy's thermal part by 12% on average (about 13-fold in a rate at 280 °C), and by far more with bulky ligands, so it's shifted to match a like calculated state where there is one. For a bulky precursor that is bonded or reacting on an insulator's layer, that shift instead comes from fits of ours to how tightly its structure is held, made on about 4,000 calculated states. With each face left out in turn, they miss those states' thermal part by 5% on average (about threefold in a rate at 250 °C). They're less sure in the most crowded states, and at a top that is no saddle. Every site is taken to cover 0.2 nm², to match the calculated one, to ignore its neighbours and to trap each molecule that strikes it while it's empty. Desorption follows from that by detailed balance. “At once” marks a constant over kT/h, about 10¹³ s⁻¹, where this theory fails and no spread is given. A reaction's rate is how fast an unreacted site is converted for good, if that were its only reaction. A product can fall back until its by-product leaves, or until a further step uses it up, which is assumed to take a second. Only the time that a site spends unreacted is counted, so a rate can exceed that step's. The rate includes the wait for a molecule, so it can't exceed the collisions, and methods that all reach that limit may still differ on the barrier. Tunnelling, other conformers and a weakly bound molecule's free gliding are left out, so the spread isn't the whole error. These are single steps on an ideal face, and not rates of growth."}, "known_errors": ["This method's transition states missed our check against measurements: r²SCAN+rVV10 put 18 of 19, mostly of small molecules on silicon and metals, lower against the gas than experiments do, and was off by 0.38 eV on average (76% of their mean size, or 3.7 decades in a rate at 250 °C), and rev-vdW-DF2 by 0.30 eV (59%). A second check judged r²SCAN+rVV10's mean errors by pass marks that we fixed beforehand. Its measurements are mostly of small molecules, and its desorptions mostly of weakly bound ones, near 200 K. The 55 free-energy barriers to desorption from metals were 22% off, mostly too high, which passes, but is no better than guessing one value for all (rev-vdW-DF2 was 30% off, mostly too low, and misses). Without Au and Ag r²SCAN+rVV10's error is 32%, which would miss. The 31 on bare oxides and graphite were 18% off, which passes (rev-vdW-DF2 was 29% off, and misses). The 20 prefactors of desorption were 1.5 decades off, mostly too high, which only just passes, but is no better than guessing one value for all. The 16 free-energy barriers to a first reaction on metals were 26% off, mostly too low, which misses (rev-vdW-DF2 was 26% off, mostly too low, and misses). The 14 free-energy barriers to a layer's decomposition on metals were 51% off, mostly too high, which misses, and is no better than guessing one value for all (rev-vdW-DF2 was 50% off, and misses). The worst was four times too high, in a perfect layer that left its fragments no free site, and 3 more layers gave no value. The 10 chances that a precursor reacts at a collision were 4.2 decades off, too high in 8, which misses, and is no better than guessing one value for all (rev-vdW-DF2 was 4.0 decades off, too high in 8, and misses). About half of those references are our estimates from the dose that saturates a face, whereas the calculation is for its best site. The 12 chances that H₂ or CH₄ reacts at a collision with a metal were 1.6 decades off, too high in 12, which passes (rev-vdW-DF2 was 1.0 decades off, too high in 10, and passes). The 43 full layers' densities were 27% off, which misses. On metals the outcome was right for 42 of 43 molecules that react on heating, and 18 of 27 that leave whole, which misses. Another 5 of its slowest cases hadn't ended. No rate was checked for a precursor of Mo, Ru or Hf, on a native oxide, or for any precursor on a layer.", "The layer is one packing in a small periodic cell, on an ideal slab, and a missing molecule repeats in every cell. A real layer has a range of gaps, and boundaries and dirt, and can spread aside to make room. A co-reactant can also change it, as by hydrolysing a silane's remaining ligands. So these numbers don't say whether a real film grows. No barrier in a layer has been checked against a measurement.", "Forty cases on layers were searched again, from another seed and with twice the effort. In r²SCAN+rVV10, 76 bound states moved by 0.06 eV on average (5% of the binding), and three were lower by 0.2 to 0.9 eV. 126 reactions' tops moved by 0.15 eV (13% of their mean distance from the gas's level): 12 were lower by 0.2 to 1.3 eV, and 14 higher by 0.2 to 1.0. So the fastest rate at 250 °C moved over a hundredfold on 17 of 75 faces. Both searches share their potentials and their rules for sites, and can miss the same path.", "Outside the rates, energies are electronic ones, extrapolated to no smearing, with no zero-point, thermal or entropy terms and no spin–orbit coupling. They hold for this slab and coverage, and the slab's size wasn't varied for this case.", "These are calculated steps on ideal slabs, and no forecast of whether or where a film grows, even where the methods agree. A rule that we built on such steps called 22 of 50 published cases of selective deposition rightly (44%), where always saying “no selectivity” gets 25."], "on_the_full_layer": {"the_layer_alone": {"room_above_the_roomiest_site_Å": 3.5, "gap_eV": {"r²SCAN+rVV10": 1.34, "HSE06-D3(BJ)": 2.43}, "band_edges_from_the_vacuum_eV": {"r²SCAN+rVV10": {"highest_filled": -5.0, "lowest_empty": -3.66}, "HSE06-D3(BJ)": {"highest_filled": -5.66, "lowest_empty": -3.23}}, "dipole_e_Å": 1.05}, "binding": {"value": {"quantity": "adsorption energy of the whole precursor, which is negative where it binds", "eV": {"r²SCAN+rVV10": -0.62, "HSE06-D3(BJ)": -0.67, "optB88-vdW": -0.79, "rev-vdW-DF2": -0.5}, "agreement": "The slab's 4 methods with dispersion agree on the sign, and span 0.29 eV, or 47% of r²SCAN+rVV10's value."}, "held_by": "no bond or hydrogen bond, going by distances", "shortest_distances_Å": {"its H to an inhibitor's H": 2.21}, "height_of_its_Ru_above_the_undisturbed_layer's_highest_heavy_atom_Å": 0.3, "bader_charge_of_the_bound_molecule_e": -0.03}, "reactions": [{"sort": "addition of the face's O–H to its tmm ligand and its Ru", "equation": "O–H* + Ru(tmm)(CO)₃ → O–Ru(CO)₃(tmm·H)*"}, {"sort": "loss of its CO to the gas", "equation": "Ru(tmm)(CO)₃ → Ru(tmm)(CO)₂* + CO", "outcome": "DFT converged a saddle, which in the learned potential leads from the whole precursor to the products. On the way in between the inhibitors, the potential found no hump that lay above both its own top of the reaction and a level 1.1 eV under the gas.", "values": [{"quantity": "energy of the saddle, from the layer and the gas apart", "eV": {"r²SCAN+rVV10": 1.28, "HSE06-D3(BJ)": 1.41, "optB88-vdW": 1.08, "rev-vdW-DF2": 1.5}, "agreement": "The slab's 4 methods with dispersion agree on the sign, and span 0.42 eV, or 33% of r²SCAN+rVV10's value."}, {"quantity": "barrier, from the bound precursor to the saddle", "eV": {"r²SCAN+rVV10": 1.9, "HSE06-D3(BJ)": 2.08, "optB88-vdW": 1.87, "rev-vdW-DF2": 2.0}, "agreement": "The slab's 4 methods with dispersion span 0.21 eV, or 11% of r²SCAN+rVV10's value."}, {"quantity": "that top less the same reaction's on the clean face, each from its own reactants apart, in its own cell and at its own best site, which needn't be the same one", "eV": {"r²SCAN+rVV10": 0.3, "HSE06-D3(BJ)": 0.6, "optB88-vdW": 0.36, "rev-vdW-DF2": 0.45}, "agreement": "The slab's 4 methods with dispersion agree on the sign, and span 0.30 eV, or 100% of r²SCAN+rVV10's value."}, {"quantity": "reaction energy with all the products on the surface, from the layer and the gas apart", "eV": {"r²SCAN+rVV10": 1.03, "HSE06-D3(BJ)": 1.11, "optB88-vdW": 0.86, "rev-vdW-DF2": 1.31}, "agreement": "The slab's 4 methods with dispersion agree on the sign, and span 0.45 eV, or 44% of r²SCAN+rVV10's value."}, {"quantity": "reaction energy with its last product in the gas, from the layer and the gas apart", "eV": {"r²SCAN+rVV10": 1.34, "HSE06-D3(BJ)": 1.29, "optB88-vdW": 1.16, "rev-vdW-DF2": 1.53}, "agreement": "The slab's 4 methods with dispersion agree on the sign, and span 0.37 eV, or 28% of r²SCAN+rVV10's value."}], "states": [{"state": "the reaction's top", "energy_eV": 1.28, "lengths_Å": {"Ru169–O86": 2.63, "Ru169–C182": 2.53}, "height_of_its_Ru_above_the_undisturbed_layer's_highest_heavy_atom_Å": -1.5, "bonded_neighbours_Å": {"O86": "Ti49 1.81, Ti82 1.88", "Ru169": "C184 1.89, C180 1.91, C171 2.06, C172 2.14, C170 2.25, C173 2.29, C182 2.53", "C182": "O183 1.14, Ru169 2.53, Ti49 2.60"}, "bader_charges_e": {"O86": -1.1, "Ru169": 0.86, "C182": 1.04}, "gap_eV": {"r²SCAN+rVV10": 1.25, "HSE06-D3(BJ)": 2.31}, "dipole_e_Å": 1.07}, {"state": "the products on the surface", "energy_eV": 1.03, "lengths_Å": {"Ru169–O86": 2.26, "Ru169–C182": 3.14}, "height_of_its_Ru_above_the_undisturbed_layer's_highest_heavy_atom_Å": -1.8, "bonded_neighbours_Å": {"O86": "Ti49 1.83, Ti82 1.92, Ru169 2.26", "Ru169": "C184 1.88, C180 1.90, C171 2.06, C172 2.16, C170 2.26, C173 2.27, O86 2.26", "C182": "O183 1.13, Ti49 2.39"}, "bader_charges_e": {"O86": -1.13, "Ru169": 0.89, "C182": 1.14}, "gap_eV": {"r²SCAN+rVV10": 1.1, "HSE06-D3(BJ)": 2.17}, "dipole_e_Å": 0.92}, {"state": "the surface without what leaves", "energy_eV": 1.34, "lengths_Å": {"Ru169–O86": 2.3}, "height_of_its_Ru_above_the_undisturbed_layer's_highest_heavy_atom_Å": -1.8, "bonded_neighbours_Å": {"O86": "Ti49 1.79, Ti82 1.96, Ru169 2.30", "Ru169": "C184 1.88, C180 1.90, C171 2.05, C172 2.15, C170 2.25, C173 2.26, O86 2.30"}, "bader_charges_e": {"O86": -1.12, "Ru169": 0.88}, "gap_eV": {"r²SCAN+rVV10": 0.93, "HSE06-D3(BJ)": 2.0}, "dipole_e_Å": 0.76}]}, {"sort": "an attack at a lone pair of the inhibitor's N", "equation": "[C₄H₁₂NSi]* + Ru(tmm)(CO)₃ → [C₄H₁₂NSi]Ru(tmm)(CO)₂* + CO", "outcome": "DFT converged a saddle. On the way in between the inhibitors, the potential found no hump that lay above both its own top of the reaction and a level 1.1 eV under the gas.", "doubts": ["Some of these results are doubtful; see the notes after them."], "values": [{"quantity": "energy of the saddle, from the layer and the gas apart", "eV": {"r²SCAN+rVV10": 1.3, "HSE06-D3(BJ)": 1.33, "optB88-vdW": 1.08, "rev-vdW-DF2": 1.36}, "agreement": "The slab's 4 methods with dispersion agree on the sign, and span 0.28 eV, or 22% of r²SCAN+rVV10's value."}, {"quantity": "barrier, from the bound precursor to the saddle", "eV": {"r²SCAN+rVV10": 1.92, "HSE06-D3(BJ)": 2.0, "optB88-vdW": 1.87, "rev-vdW-DF2": 1.85}, "agreement": "The slab's 4 methods with dispersion span 0.15 eV, or 8% of r²SCAN+rVV10's value."}, {"quantity": "reaction energy with all the products on the surface, from the layer and the gas apart", "eV": {"r²SCAN+rVV10": 0.51, "HSE06-D3(BJ)": 0.45, "optB88-vdW": 0.29, "rev-vdW-DF2": 0.61}, "agreement": "The slab's 4 methods with dispersion agree on the sign, and span 0.32 eV, or 63% of r²SCAN+rVV10's value."}, {"quantity": "reaction energy with its last product in the gas, from the layer and the gas apart", "eV": {"r²SCAN+rVV10": 0.7, "HSE06-D3(BJ)": 0.66, "optB88-vdW": 0.54, "rev-vdW-DF2": 0.76}, "agreement": "The slab's 4 methods with dispersion agree on the sign, and span 0.22 eV, or 31% of r²SCAN+rVV10's value."}], "states": [{"state": "the reaction's top", "energy_eV": 1.3, "lengths_Å": {"Ru169–N161": 2.92, "Ru169–C180": 2.69}, "height_of_its_Ru_above_the_undisturbed_layer's_highest_heavy_atom_Å": 1.3, "bonded_neighbours_Å": {"N161": "C160 1.47, C162 1.47, Si151 1.76", "Ru169": "C182 1.87, C184 1.88, C171 2.08, C173 2.14, C170 2.26, C172 2.32", "C180": "O181 1.14"}, "bader_charges_e": {"N161": -1.46, "Ru169": 0.87, "C180": 1.13}, "gap_eV": {"r²SCAN+rVV10": 1.18, "HSE06-D3(BJ)": 2.1}, "dipole_e_Å": 0.68}, {"state": "the products on the surface", "energy_eV": 0.51, "lengths_Å": {"Ru169–N161": 2.31, "Ru169–C180": 4.66}, "height_of_its_Ru_above_the_undisturbed_layer's_highest_heavy_atom_Å": 0.7, "bonded_neighbours_Å": {"N161": "C160 1.48, C162 1.48, Si151 1.80, Ru169 2.31", "Ru169": "C184 1.87, C182 1.87, C171 2.07, C173 2.18, C170 2.26, C172 2.27, N161 2.31", "C180": "O181 1.13"}, "bader_charges_e": {"N161": -1.41, "Ru169": 0.89, "C180": 1.21}, "gap_eV": {"r²SCAN+rVV10": 1.36, "HSE06-D3(BJ)": 2.3}, "dipole_e_Å": 0.38}, {"state": "the surface without what leaves", "energy_eV": 0.7, "lengths_Å": {"Ru169–N161": 2.3}, "height_of_its_Ru_above_the_undisturbed_layer's_highest_heavy_atom_Å": 0.7, "bonded_neighbours_Å": {"N161": "C160 1.48, C162 1.48, Si151 1.80, Ru169 2.30", "Ru169": "C184 1.87, C182 1.88, C171 2.07, C173 2.18, C170 2.26, C172 2.26, N161 2.30"}, "bader_charges_e": {"N161": -1.42, "Ru169": 0.89}, "gap_eV": {"r²SCAN+rVV10": 1.33, "HSE06-D3(BJ)": 2.28}, "dipole_e_Å": 0.34}], "notes_on_the_results": {"doubts": ["Its saddle wasn't followed down to the reactants and the products."]}}], "rates": {"celsius": [150, 250, 350], "gas_pressure_Pa": 10, "log10_collisions_with_a_site_per_second": [4.2, 4.2, 4.1], "the_whole_molecule": {"vibrations": "estimated", "entropy_of_adsorption_J_per_mol_K_at_250_C_and_1_bar": -184, "desorption": {"log10_prefactor_per_second_at_250_C": 17.6, "arrhenius_activation_energy_eV_at_250_C": {"r²SCAN+rVV10": 0.5, "optB88-vdW": 0.67, "HSE06-D3(BJ)": 0.56}, "log10_rate_constant_per_second": {"r²SCAN+rVV10": [11.5, 12.7, "at once"], "rev-vdW-DF2": ["at once", "at once", "at once"], "optB88-vdW": [9.5, 11.1, 12.1], "HSE06-D3(BJ)": [10.9, 12.2, 13.0]}}, "log10_share_of_sites_taken_if_it_did_not_react": {"r²SCAN+rVV10": [-7.3, -8.5, -9.3], "rev-vdW-DF2": [-8.8, -9.7, -10.3], "optB88-vdW": [-5.3, -6.9, -8.0], "HSE06-D3(BJ)": [-6.6, -8.0, -8.9], "spread": [3.5, 2.8, 2.3]}}, "reactions": [{"equation": "O–H* + Ru(tmm)(CO)₃ → O–Ru(CO)₃(tmm·H)*"}, {"equation": "Ru(tmm)(CO)₃ → Ru(tmm)(CO)₂* + CO", "vibrations": "estimated", "over_its_transition_state_from_the_bound_molecule": {"log10_prefactor_per_second_at_250_C": 12.5, "log10_rate_constant_per_second": {"r²SCAN+rVV10": [-9.8, -5.6, -2.7], "rev-vdW-DF2": [-11.1, -6.6, -3.5], "optB88-vdW": [-9.5, -5.3, -2.5], "HSE06-D3(BJ)": [-12.0, -7.3, -4.2], "spread": [2.5, 2.0, 1.7]}}, "log10_rate_per_site_per_second_if_it_were_the_only_reaction": {"r²SCAN+rVV10": [-17.1, -14.1, -12.0], "rev-vdW-DF2": [-19.8, -16.3, -13.8], "optB88-vdW": [-14.8, -12.2, -10.4], "HSE06-D3(BJ)": [-18.7, -15.3, -13.0], "spread": [5.0, 4.1, 3.4]}}, {"equation": "[C₄H₁₂NSi]* + Ru(tmm)(CO)₃ → [C₄H₁₂NSi]Ru(tmm)(CO)₂* + CO, where the inhibitor's group is in square brackets", "vibrations": "estimated", "over_its_transition_state_from_the_bound_molecule": {"log10_prefactor_per_second_at_250_C": 13.1, "arrhenius_activation_energy_eV_at_250_C": {"r²SCAN+rVV10": 1.89, "rev-vdW-DF2": 1.83, "optB88-vdW": 1.85, "HSE06-D3(BJ)": 1.98}, "log10_rate_constant_per_second": {"r²SCAN+rVV10": [-9.4, -5.1, -2.2], "rev-vdW-DF2": [-8.7, -4.5, -1.7], "optB88-vdW": [-8.8, -4.7, -1.8], "HSE06-D3(BJ)": [-10.5, -6.0, -2.9], "spread": [1.8, 1.5, 1.2]}}, "log10_reverse_rate_constant_per_second": {"r²SCAN+rVV10": [3.1, 4.9, 6.1], "rev-vdW-DF2": [3.7, 5.3, 6.5], "optB88-vdW": [3.1, 4.9, 6.1], "HSE06-D3(BJ)": [2.1, 4.1, 5.4], "spread": [1.6, 1.2, 1.1]}, "desorption_of_its_by_product": "at once", "log10_chance_that_a_colliding_molecule_reacts_before_it_leaves": {"r²SCAN+rVV10": [-21.0, -17.8, -15.7], "rev-vdW-DF2": [-21.6, -18.4, -16.1], "optB88-vdW": [-18.3, -15.7, -13.9], "HSE06-D3(BJ)": [-21.3, -18.1, -15.9], "spread": [3.3, 2.7, 2.2]}, "log10_rate_per_site_per_second_if_it_were_the_only_reaction": {"r²SCAN+rVV10": [-16.7, -13.6, -11.5], "rev-vdW-DF2": [-17.4, -14.2, -12.0], "optB88-vdW": [-14.1, -11.5, -9.7], "HSE06-D3(BJ)": [-17.1, -13.9, -11.8], "spread": [3.3, 2.7, 2.3]}}]}}, "on_the_layer_with_one_molecule_missing": {"the_layer_alone": {"room_above_the_roomiest_site_Å": 5.4, "gap_eV": {"r²SCAN+rVV10": 1.35, "HSE06-D3(BJ)": 2.41}, "band_edges_from_the_vacuum_eV": {"r²SCAN+rVV10": {"highest_filled": -5.18, "lowest_empty": -3.83}, "HSE06-D3(BJ)": {"highest_filled": -5.81, "lowest_empty": -3.39}}, "dipole_e_Å": 0.92}, "binding": {"value": {"quantity": "adsorption energy of the whole precursor, which is negative where it binds", "eV": {"r²SCAN+rVV10": -0.78, "HSE06-D3(BJ)": -0.88, "optB88-vdW": -0.94, "rev-vdW-DF2": -0.61, "ωB97M-V": -0.87}, "agreement": "The slab's 5 methods with dispersion agree on the sign, and span 0.33 eV, or 42% of r²SCAN+rVV10's value."}, "held_by": "no bond or hydrogen bond, going by distances", "shortest_distances_Å": {"its O to the face's Ti": 3.32}, "height_of_its_Ru_above_the_undisturbed_layer's_highest_heavy_atom_Å": -0.3, "bader_charge_of_the_bound_molecule_e": -0.01}, "reactions": [{"sort": "addition of the face's O–H to its tmm ligand and its Ru", "equation": "O–H* + Ru(tmm)(CO)₃ → O–Ru(CO)₃(tmm·H)*"}, {"sort": "loss of its CO to the gas", "equation": "Ru(tmm)(CO)₃ → Ru(tmm)(CO)₂* + CO", "outcome": "DFT converged a saddle, which in the learned potential leads from the whole precursor to the products. On the way in between the inhibitors, the potential found no hump that lay above both its own top of the reaction and a level 1.1 eV under the gas.", "doubts": ["Its by-product was started where a simple model of dispersion holds it well, so it may bind more strongly elsewhere on the surface."], "values": [{"quantity": "energy of the saddle, from the layer and the gas apart", "eV": {"r²SCAN+rVV10": 0.98, "HSE06-D3(BJ)": 0.88, "optB88-vdW": 0.7, "rev-vdW-DF2": 1.07, "ωB97M-V": 0.82}, "agreement": "The slab's 5 methods with dispersion agree on the sign, and span 0.37 eV, or 38% of r²SCAN+rVV10's value."}, {"quantity": "barrier, from the bound precursor to the saddle", "eV": {"r²SCAN+rVV10": 1.77, "HSE06-D3(BJ)": 1.76, "optB88-vdW": 1.65, "rev-vdW-DF2": 1.68, "ωB97M-V": 1.68}, "agreement": "The slab's 5 methods with dispersion span 0.12 eV, or 7% of r²SCAN+rVV10's value."}, {"quantity": "that top less the same reaction's on the clean face, each from its own reactants apart, in its own cell and at its own best site, which needn't be the same one", "eV": {"r²SCAN+rVV10": 0.0, "HSE06-D3(BJ)": 0.08, "optB88-vdW": -0.02, "rev-vdW-DF2": 0.02}, "agreement": "The slab's 4 methods with dispersion lie on both sides of zero, and span 0.10 eV."}, {"quantity": "reaction energy with all the products on the surface, from the layer and the gas apart", "eV": {"r²SCAN+rVV10": 0.51, "HSE06-D3(BJ)": 0.35, "optB88-vdW": 0.25, "rev-vdW-DF2": 0.62, "ωB97M-V": 0.25}, "agreement": "The slab's 5 methods with dispersion agree on the sign, and span 0.37 eV, or 73% of r²SCAN+rVV10's value."}, {"quantity": "reaction energy with its last product in the gas, from the layer and the gas apart", "eV": {"r²SCAN+rVV10": 0.68, "HSE06-D3(BJ)": 0.54, "optB88-vdW": 0.48, "rev-vdW-DF2": 0.78, "ωB97M-V": 0.43}, "agreement": "The slab's 5 methods with dispersion agree on the sign, and span 0.35 eV, or 51% of r²SCAN+rVV10's value."}], "states": [{"state": "the reaction's top", "energy_eV": 0.98, "lengths_Å": {"Ru152–O86": 2.62, "Ru152–C165": 2.69}, "height_of_its_Ru_above_the_undisturbed_layer's_highest_heavy_atom_Å": -0.2, "bonded_neighbours_Å": {"O86": "Ti49 1.77, Ti82 1.91", "Ru152": "C167 1.88, C163 1.89, C154 2.07, C155 2.13, C156 2.28, C153 2.30", "C165": "O166 1.13"}, "bader_charges_e": {"O86": -1.09, "Ru152": 0.88, "C165": 1.14}, "gap_eV": {"r²SCAN+rVV10": 1.29, "HSE06-D3(BJ)": 2.35}, "dipole_e_Å": 0.72}, {"state": "the products on the surface", "energy_eV": 0.51, "lengths_Å": {"Ru152–O86": 2.14, "Ru152–C165": 5.26}, "height_of_its_Ru_above_the_undisturbed_layer's_highest_heavy_atom_Å": -0.7, "bonded_neighbours_Å": {"O86": "Ti49 1.80, Ti82 1.90, Ru152 2.14", "Ru152": "C167 1.88, C163 1.88, C154 2.07, C155 2.17, C156 2.25, C153 2.26, O86 2.14", "C165": "O166 1.13"}, "bader_charges_e": {"O86": -1.13, "Ru152": 0.92, "C165": 1.2}, "gap_eV": {"r²SCAN+rVV10": 1.37, "HSE06-D3(BJ)": 2.4}, "dipole_e_Å": 0.74}, {"state": "the surface without what leaves", "energy_eV": 0.68, "lengths_Å": {"Ru152–O86": 2.14}, "height_of_its_Ru_above_the_undisturbed_layer's_highest_heavy_atom_Å": -0.7, "bonded_neighbours_Å": {"O86": "Ti49 1.80, Ti82 1.90, Ru152 2.14", "Ru152": "C167 1.88, C163 1.89, C154 2.07, C155 2.17, C156 2.24, C153 2.26, O86 2.14"}, "bader_charges_e": {"O86": -1.13, "Ru152": 0.92}, "gap_eV": {"r²SCAN+rVV10": 1.31, "HSE06-D3(BJ)": 2.36}, "dipole_e_Å": 0.74}]}, {"sort": "an attack at a lone pair of the inhibitor's N", "equation": "[C₄H₁₂NSi]* + Ru(tmm)(CO)₃ → [C₄H₁₂NSi]Ru(tmm)(CO)₂* + CO", "outcome": "DFT converged a saddle. On the way in between the inhibitors, the potential found no hump that lay above both its own top of the reaction and a level 1.1 eV under the gas.", "doubts": ["Some of these results are doubtful; see the notes after them."], "values": [{"quantity": "energy of the saddle, from the layer and the gas apart", "eV": {"r²SCAN+rVV10": 1.5, "HSE06-D3(BJ)": 1.4, "optB88-vdW": 1.25, "rev-vdW-DF2": 1.59, "ωB97M-V": 1.24}, "agreement": "The slab's 5 methods with dispersion agree on the sign, and span 0.35 eV, or 23% of r²SCAN+rVV10's value."}, {"quantity": "barrier, from the bound precursor to the saddle", "eV": {"r²SCAN+rVV10": 2.29, "HSE06-D3(BJ)": 2.29, "optB88-vdW": 2.19, "rev-vdW-DF2": 2.2, "ωB97M-V": 2.1}, "agreement": "The slab's 5 methods with dispersion span 0.19 eV, or 8% of r²SCAN+rVV10's value."}, {"quantity": "reaction energy with all the products on the surface, from the layer and the gas apart", "eV": {"r²SCAN+rVV10": 0.95, "HSE06-D3(BJ)": 0.91, "optB88-vdW": 0.74, "rev-vdW-DF2": 1.03, "ωB97M-V": 0.67}, "agreement": "The slab's 5 methods with dispersion agree on the sign, and span 0.36 eV, or 38% of r²SCAN+rVV10's value."}, {"quantity": "reaction energy with its last product in the gas, from the layer and the gas apart", "eV": {"r²SCAN+rVV10": 1.22, "HSE06-D3(BJ)": 1.2, "optB88-vdW": 1.06, "rev-vdW-DF2": 1.24, "ωB97M-V": 0.95}, "agreement": "The slab's 5 methods with dispersion agree on the sign, and span 0.29 eV, or 24% of r²SCAN+rVV10's value."}], "states": [{"state": "the reaction's top", "energy_eV": 1.5, "lengths_Å": {"Ru152–N126": 3.28, "Ru152–C163": 3.1}, "height_of_its_Ru_above_the_undisturbed_layer's_highest_heavy_atom_Å": 0.4, "bonded_neighbours_Å": {"N126": "C125 1.47, C127 1.47, Si116 1.73", "Ru152": "C167 1.87, C165 1.89, C154 2.07, C156 2.13, C155 2.23, C153 2.31", "C163": "O164 1.13"}, "bader_charges_e": {"N126": -1.52, "Ru152": 0.83, "C163": 1.17}, "gap_eV": {"r²SCAN+rVV10": 1.63, "HSE06-D3(BJ)": 2.62}, "dipole_e_Å": 0.69}, {"state": "the products on the surface", "energy_eV": 0.95, "lengths_Å": {"Ru152–N126": 2.33, "Ru152–C163": 5.12}, "height_of_its_Ru_above_the_undisturbed_layer's_highest_heavy_atom_Å": 0.8, "bonded_neighbours_Å": {"N126": "C127 1.48, C125 1.49, Si116 1.79, Ru152 2.33", "Ru152": "C165 1.87, C167 1.88, C154 2.07, C156 2.17, C155 2.25, C153 2.27, N126 2.33", "C163": "O164 1.13"}, "bader_charges_e": {"N126": -1.42, "Ru152": 0.89, "C163": 1.2}, "gap_eV": {"r²SCAN+rVV10": 1.32, "HSE06-D3(BJ)": 2.27}, "dipole_e_Å": 0.38}, {"state": "the surface without what leaves", "energy_eV": 1.22, "lengths_Å": {"Ru152–N126": 2.33}, "height_of_its_Ru_above_the_undisturbed_layer's_highest_heavy_atom_Å": 0.7, "bonded_neighbours_Å": {"N126": "C127 1.48, C125 1.49, Si116 1.79, Ru152 2.33", "Ru152": "C165 1.87, C167 1.88, C154 2.07, C156 2.17, C155 2.25, C153 2.28, N126 2.33"}, "bader_charges_e": {"N126": -1.42, "Ru152": 0.89}, "gap_eV": {"r²SCAN+rVV10": 1.32, "HSE06-D3(BJ)": 2.28}, "dipole_e_Å": 0.38}], "notes_on_the_results": {"doubts": ["Its saddle wasn't followed down to the reactants and the products."]}}], "rates": {"celsius": [150, 250, 350], "gas_pressure_Pa": 10, "log10_collisions_with_a_site_per_second": [4.2, 4.2, 4.1], "the_whole_molecule": {"vibrations": "estimated", "entropy_of_adsorption_J_per_mol_K_at_250_C_and_1_bar": -184, "desorption": {"log10_prefactor_per_second_at_250_C": 17.6, "arrhenius_activation_energy_eV_at_250_C": {"r²SCAN+rVV10": 0.67, "rev-vdW-DF2": 0.5, "optB88-vdW": 0.83, "HSE06-D3(BJ)": 0.77, "ωB97M-V": 0.75}, "log10_rate_constant_per_second": {"r²SCAN+rVV10": [9.6, 11.1, 12.1], "rev-vdW-DF2": [11.6, 12.8, "at once"], "optB88-vdW": [7.6, 9.6, 10.8], "HSE06-D3(BJ)": [8.3, 10.1, 11.3], "ωB97M-V": [8.6, 10.3, 11.5], "spread": [4.0, 3.2, null]}}, "log10_share_of_sites_taken_if_it_did_not_react": {"r²SCAN+rVV10": [-5.3, -6.9, -8.0], "rev-vdW-DF2": [-7.4, -8.6, -9.4], "optB88-vdW": [-3.4, -5.4, -6.7], "HSE06-D3(BJ)": [-4.1, -6.0, -7.2], "ωB97M-V": [-4.3, -6.1, -7.3], "spread": [4.0, 3.2, 2.7]}}, "reactions": [{"equation": "O–H* + Ru(tmm)(CO)₃ → O–Ru(CO)₃(tmm·H)*"}, {"equation": "Ru(tmm)(CO)₃ → Ru(tmm)(CO)₂* + CO", "vibrations": "estimated", "over_its_transition_state_from_the_bound_molecule": {"log10_prefactor_per_second_at_250_C": 13.3, "log10_rate_constant_per_second": {"r²SCAN+rVV10": [-7.4, -3.4, -0.7], "rev-vdW-DF2": [-6.3, -2.6, 0.0], "optB88-vdW": [-5.9, -2.3, 0.2], "HSE06-D3(BJ)": [-7.3, -3.4, -0.7], "ωB97M-V": [-6.4, -2.6, -0.1], "spread": [1.5, 1.1, 0.9]}}, "log10_rate_per_site_per_second_if_it_were_the_only_reaction": {"r²SCAN+rVV10": [-12.7, -10.4, -8.7], "rev-vdW-DF2": [-13.8, -11.2, -9.4], "optB88-vdW": [-9.4, -7.6, -6.4], "HSE06-D3(BJ)": [-11.5, -9.4, -7.9], "ωB97M-V": [-10.7, -8.8, -7.4], "spread": [4.4, 3.6, 3.0]}}, {"equation": "[C₄H₁₂NSi]* + Ru(tmm)(CO)₃ → [C₄H₁₂NSi]Ru(tmm)(CO)₂* + CO, where the inhibitor's group is in square brackets", "vibrations": "estimated", "over_its_transition_state_from_the_bound_molecule": {"log10_prefactor_per_second_at_250_C": 13.0, "log10_rate_constant_per_second": {"r²SCAN+rVV10": [-13.9, -8.7, -5.2], "rev-vdW-DF2": [-12.8, -7.9, -4.5], "optB88-vdW": [-12.7, -7.8, -4.4], "HSE06-D3(BJ)": [-13.9, -8.7, -5.2], "ωB97M-V": [-11.7, -7.0, -3.8], "spread": [2.2, 1.7, 1.4]}}, "log10_rate_per_site_per_second_if_it_were_the_only_reaction": {"r²SCAN+rVV10": [-19.2, -15.7, -13.2], "rev-vdW-DF2": [-20.3, -16.5, -13.9], "optB88-vdW": [-16.1, -13.2, -11.1], "HSE06-D3(BJ)": [-18.0, -14.7, -12.4], "ωB97M-V": [-16.0, -13.1, -11.1], "spread": [4.3, 3.4, 2.8]}}]}}, "notes_on_the_results": {"doubts": ["This is one patch of 1.5 nm² of one glass, whose sites differ from each other and from other patches'. It has a hollow about 5 Å deep. In r²SCAN+rVV10 its three water molecules gain 1.35, 1.05 and 0.44 eV in turn, so the last is too weakly bound to stay even in moist air, and the second would probably desorb in a hot, dry reactor."]}, "run_times": ["annealing of the layer with the learned potential PET-MAD and D3(BJ), 2 runs (151 to 168 atoms): 667 to 704 s each on 16 vCPUs (AMD EPYC).", "search for the precursor's poses on the layer with the learned potential PET-MAD and D3(BJ), 2 runs (168 to 185 atoms): 749 to 1,489 s each on 16 vCPUs (AMD EPYC).", "search for the precursor's reaction in the layer with the learned potential PET-MAD and D3(BJ), 6 runs (168 to 185 atoms): 2,164 to 3,308 s each on 16 vCPUs (AMD EPYC, Intel Xeon).", "r²SCAN+rVV10 relaxation of a molecule in the DFT code, with the learned potential PET-MAD choosing the steps, 2 runs (2 to 17 atoms): 14 to 42 s each on 8 vCPUs (AMD EPYC).", "r²SCAN+rVV10 single point of a molecule in the DFT code, with a search for lower electronic states, 2 runs (2 to 17 atoms): 18 to 45 s each on 8 vCPUs (AMD EPYC).", "r²SCAN+rVV10 relaxation, with the learned potential PET-MAD choosing the steps, 22 runs (151 to 185 atoms): 42 to 620 s each on 16 vCPUs (AMD EPYC, Intel Xeon).", "anneals by molecular dynamics, and relaxations with a learned potential, and not DFT, 10 runs (168 to 185 atoms): 64 to 191 s each on one shared H100.", "r²SCAN+rVV10 single point, with a search for lower electronic states, 21 runs (151 to 185 atoms): 128 to 1,986 s each on 16 vCPUs (AMD EPYC, Intel Xeon).", "r²SCAN+rVV10 search for a saddle in the DFT code, with the learned potential PET-MAD choosing the steps, 9 runs (168 to 185 atoms): 160 to 2,107 s each on 16 vCPUs (AMD EPYC, Intel Xeon).", "rev-vdW-DF2 single point, with a search for lower electronic states, 3 runs (151 to 168 atoms): 103 to 275 s each on 16 vCPUs (AMD EPYC, Intel Xeon).", "optB88-vdW single point, with a search for lower electronic states, 3 runs (151 to 168 atoms): 60 to 105 s each on 16 vCPUs (AMD EPYC).", "HSE06-D3(BJ) single point, with a search for lower electronic states, 2 runs (151 to 168 atoms): 24 to 25 s each on one H100.", "rev-vdW-DF2 single point of a molecule in the DFT code, with a search for lower electronic states, 2 runs (2 to 17 atoms): 12 to 36 s each on 8 vCPUs (AMD EPYC).", "optB88-vdW single point of a molecule in the DFT code, with a search for lower electronic states, 2 runs (2 to 17 atoms): 10 to 38 s each on 8 vCPUs (AMD EPYC).", "HSE06-D3(BJ) single point of a molecule in the DFT code, with a search for lower electronic states (17 atoms): 16 s on one H200.", "HSE06-D3(BJ) single point of a molecule in the DFT code, with a search for lower electronic states (2 atoms): 11 s on 8 vCPUs (AMD EPYC).", "rev-vdW-DF2 single points on 9 structures in the DFT code, with a search for lower electronic states, 2 runs (168 to 185 atoms): 583 to 2,663 s each on 16 vCPUs (AMD EPYC, Intel Xeon).", "optB88-vdW single points on 9 structures in the DFT code, with a search for lower electronic states, 2 runs (168 to 185 atoms): 826 to 1,035 s each on 16 vCPUs (AMD EPYC, Intel Xeon).", "HSE06-D3(BJ) single points on 9 structures in the DFT code, with a search for lower electronic states, 2 runs (168 to 185 atoms): 223 to 256 s each on one H100.", "r²SCAN+rVV10 force constants by finite differences in the DFT code, 6 runs (151 to 185 atoms): 321 to 3,380 s each on 16 vCPUs (AMD EPYC, Intel Xeon).", "r²SCAN+rVV10 force constants by finite differences in the DFT code (17 atoms): 810 s on 8 vCPUs (AMD EPYC).", "ωB97M-V single point, with a search for lower electronic states (151 atoms): 53 s on one H100.", "ωB97M-V single point of a molecule in the DFT code, with a search for lower electronic states (17 atoms): 24 s on one H200.", "ωB97M-V single point of a molecule in the DFT code, with a search for lower electronic states (2 atoms): 28 s on 8 vCPUs (AMD EPYC).", "a run of the DFT code that needed more memory, 2 runs (168 atoms): 1,648 to 3,141 s each on 16 vCPUs (AMD EPYC, Intel Xeon).", "ωB97M-V single points on 9 structures in the DFT code, with a search for lower electronic states (168 atoms): 13,197 s on 32 vCPUs (AMD EPYC).", "HSE06-D3(BJ) single point, with a search for lower electronic states (168 atoms): 533 s on 16 vCPUs (AMD EPYC).", "ωB97M-V single point, with a search for lower electronic states (168 atoms): 1,564 s on 32 vCPUs (AMD EPYC)."]}